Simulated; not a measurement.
{"series": "The residual resistivity of amorphous Ir–C", "what_changes": "the share of C", "about": "These values are gathered from the members' own records, and the series may have further members that aren't given here. A pair of members is compared in the methods that have both. The methods disagree on it if two put it in opposite orders, each by more than any stated margin, and it's otherwise too close to tell if one is within that margin. Signs are counted likewise. A percentage is null where the mean size is within the margin. Agreement between methods doesn't show that they're right.", "quantities": [{"quantity": "the residual resistivity, in µΩ·cm", "methods_and_checks": ["The Kubo–Greenwood formula on plane-wave DFT in VASP, with our own extrapolation from an added scattering rate η to none, in three glasses of about 140 atoms that a learned potential quenched, with their atoms at rest after relaxations by a learned potential and then PBEsol. The cells' scatter leaves a value unsure by several per cent or more, in all the methods alike, so close members' order is unsure. We haven't tested the size of the glass's cell, or the speed of its quench. This method missed its lab check on glasses. r²SCAN (or PBEsol, for one with moments) was off by a factor of 1.5 on average, where our limit for passing is 1.35, against the measured resistivities of 14 amorphous alloys of transition metals with Si, Al or N. It was too low for 12 of them, and sevenfold too low for the richest in Si. It also put two of Ti with Si in the wrong order, among three pairs that differ only in composition. All were of two elements, only one had N, and none had Cu, Ru, Rh, Ir, B, C, O or two transition metals."], "members": [{"member": "20.0 at.% C", "note": "Up to 7 of a cell's light atoms ended within 1.6 Å of another, and so are bonded to each other. A relaxation stopped early, with forces of up to 0.13 eV/Å and pressures of up to 0.1 GPa.", "r²SCAN": 117.0, "PBEsol": 115.0, "LDA": 114.0}, {"member": "35.0 at.% C", "note": "Up to 17 of a cell's light atoms ended within 1.6 Å of another, and so are bonded to each other.", "r²SCAN": 166.0, "PBEsol": 161.0, "LDA": 160.0}], "agreement": {"margin": 10.0, "all methods": {"on_each_member's_sign": {"agree": 2, "disagree": 0}, "on_each_pair's_order": {"agree": 1, "disagree": 0}}, "PBEsol against r²SCAN": {"on_each_member's_sign": {"agree": 2, "disagree": 0}, "on_each_pair's_order": {"agree": 1, "disagree": 0}, "mean_difference": -3.5, "mean_absolute_difference_as_percent_of_the_mean_size": 2.5, "mean_absolute_difference_in_changes_between_members_as_percent_of_their_mean_size": 6.1}, "LDA against r²SCAN": {"on_each_member's_sign": {"agree": 2, "disagree": 0}, "on_each_pair's_order": {"agree": 1, "disagree": 0}, "mean_difference": -4.5, "mean_absolute_difference_as_percent_of_the_mean_size": 3.2, "mean_absolute_difference_in_changes_between_members_as_percent_of_their_mean_size": 6.1}}}]}